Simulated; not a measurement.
{"formula": "Sr2Ca3Ga5Si5", "space_group": "P-6m2", "property": "electron–phonon coupling and superconductivity", "method": {"name": "An attempt at harmonic phonons and their coupling to the electrons by linear response in r²SCAN, without spin–orbit coupling", "program": "dft", "known_error": "In our tests, several metals that have been made had an imaginary phonon in PBEsol, and of the 48 that didn't, three had one in r²SCAN."}, "structure": {"cell": {"a": 4.138, "c": 22.685}, "sites": [["Sr", "2g", 0, 0, 0.2013], ["Ca", "1a", 0, 0, 0], ["Ca", "2g", 0, 0, 0.4036], ["Ga", "1d", "1/3", "2/3", 0.5], ["Ga", "2h", "1/3", "2/3", 0.3162], ["Ga", "2i", "2/3", "1/3", 0.0841], ["Si", "1f", "2/3", "1/3", 0.5], ["Si", "2h", "1/3", "2/3", 0.104], ["Si", "2i", "2/3", "1/3", 0.3002]], "relaxed_in": "r²SCAN", "starting_structure": "a calculated one, made by putting other elements into a structure from the Materials Project or the Crystallography Open Database and relaxing it with the learned potential PET-OMat"}, "values": {"electron_phonon_coupling_lambda": null, "superconducting_temperature_K": null}, "ground_state": {"method": "r²SCAN", "program": "dft", "energy_above_hull_meV_per_atom": 2, "magnetic_order": "none"}, "notes_on_the_results": {"notes": ["No value is given. In r²SCAN it has an imaginary harmonic phonon, of 4.1i meV at Γ. The crystal may distort, or be held by its atoms' own motion, or the functional may be wrong. A mode this small can also come from too few k-points. In that phonon, Ga has 67% of the atoms' mean square displacement and Si 33%. That displacement is 100% along c. Of the mean square motion between Ga and its nearest neighbours (Si), nearly all is across the bonds."]}, "run_times": {"this_property": ["r²SCAN single point (15 atoms, 36 k-points): 10 s on 4 vCPUs (Intel Xeon).", "r²SCAN single point (15 atoms, 432 k-points): 12 s on 16 vCPUs (Intel Xeon).", "r²SCAN relaxation (15 atoms, 162 k-points, 2 steps): 5 s on 16 vCPUs (AMD EPYC).", "r²SCAN DFPT electron–phonon coupling with its ground state, Boltzmann resistivity and Eliashberg equations, stopped early after an imaginary phonon (15 atoms, 243 k-points, 9-point q-mesh): 16 min on 60 vCPUs (Intel Xeon).", "Together these used 16 vCPU-hours."]}}